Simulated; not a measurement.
{"property": "XPS core-level shifts at a defect", "host": "wurtzite AlN", "formula": "AlN", "space_group": "P6_3mc", "defect": "B on a site of Al", "symbol": "B_Al(0)", "charge": 0, "series": ["Core-level shifts of the host's atoms around a guest on a site of Al in wurtzite AlN"], "method": "Every value is calculated by DFT, and not measured, in the plane-wave PAW program VASP 6.6.1. The cell has 160 sites, on a lattice from r²SCAN in our DFT code, with one mean-value k-point, a cutoff of 410 eV and the PAW files Al_GW, B_GW and N. The start is the lowest state of this charge in an earlier search of many sites, shapes and spins, in r²SCAN and HSE06. Its relaxation is in the meta-GGA r²SCAN, as a closed shell. That state's bonds, charges and core levels are used to choose at most three atoms, within 5.5 Å of the defect. On that structure, r²SCAN, the screened hybrid HSE06 and the GGA PBEsol give each one's binding energy as the difference of two total energies (ΔSCF), without and with a whole core hole. Its electron leaves the cell, the valence electrons relax, and the atoms and the other core electrons are held. The hole has no spin, and there is no spin–orbit coupling. Such an energy holds a constant of the PAW file, so only its shift is given, from a reference in the same supercell. Our own code aligns each cell with the perfect one by its far atoms' core levels, and takes out the potential of a charged defect's images, as Kumagai and Oba's point charges (Phys. Rev. B 89, 195205) in the crystal's calculated static permittivity. Bader charges are from critic2, with the smooth valence density summed in the whole density's basins, so they can differ from all-electron ones. The warm-ups start from neutral atoms' density, which in a charged cell draws a harmless warning from VASP's mixer (BRMIX).", "definitions": "A positive shift is to a higher binding energy. It's that between two peaks of one sample, with one Fermi level, in the limit of few defects. A defect that moves the Fermi level also moves all the peaks together, which isn't counted. A charged defect's own potential is counted, with no screening by free carriers or by a nearby defect of the other sign. The initial-state part is from the Kohn–Sham core level in the ground state, and the screening part is the rest, which is negative where the electrons screen the hole better than at the reference. The final state is the one that an SCF with a closed shell reached, and there are no satellites, widths or intensities. Few atoms lie beside a dilute defect, so a shift doesn't show that its peak could be seen. A small v is a vacancy.", "lab_check": "This method missed its lab check, whose mark was a mean miss of 25%. On 36 shifts of a host's atom with one or two known bonds changed, r²SCAN's mean miss was 0.63 eV, or 56% of the measured shifts' mean size (59% in HSE06 and 52% in PBEsol). Of the 34 that were measured at 0.3 eV or more, it gave 33 the right sign and 1 almost no shift, but it gave the smaller shift of Si–H in silicon the wrong sign. All are lines of O, C, Si, Ge or As, so no metal's line was checked, and none was measured at a lone defect in a bulk crystal. They are of the same bond at a surface, at an interface or in a film, where its strain, screening and charge differ. Our shift was too large in 13 of the 14 where our defect was charged (mostly O–H), and too small in 15 of the 22 where it was neutral. On 6 shifts between two forms of a guest, mostly in heavily doped or implanted samples, r²SCAN's mean miss was 2.55 eV (89%), with every sign right. Most of that miss is from two shifts in SiO₂ between forms of opposite charge, which it made about 2.5 times too large.", "known_error": "In our tests in r²SCAN, a cell about twice as large moved 35 shifts at 16 charged defects by a mean 0.02 eV (1.5% of their mean size) and at most 0.08, and 12 shifts at 6 neutral ones by a mean 0.04 eV (6%) and at most 0.15, at a deep defect in silicon. A cutoff of 600 eV with harder PAW files for the light elements moved 20 shifts by a mean 0.01 eV (0.7%). Like atoms' core levels in the perfect cells differ by up to 0.04 eV, and mostly by under 0.01, so a shift of under 0.1 eV means little. Searching 61 defects again, with three times the random moves, found a lower state at 7 of their 183 stable charges (4%).", "notes": ["B's own line isn't given, as this defect is the reference for B's other forms in this crystal."], "lines": [{"line": "N 1s", "atom": "N5", "which": "the N whose bonds the defect changes most, or one of several such, which is on or near a site of its own, 1.7 Å from the nearest part of the defect", "neighbours_in_r²SCAN": "1 B at 1.68 Å and 3 Al at 1.93 to 1.94 Å", "Bader_charge_in_r²SCAN_e": -2.32, "against": "the line of N in the perfect crystal", "shift_eV": {"r²SCAN": 0.23, "HSE06": 0.25, "PBEsol": 0.26}, "agreement_between_methods": "The three methods agree on the sign. They span 0.03 eV, or 12% of their mean size.", "parts_in_r²SCAN_eV": {"initial_state": 0.37, "screening": -0.14}, "alignment_and_images_included_in_r²SCAN_eV": -0.06, "reference_sites_in_r²SCAN": [{"neighbours": "4 Al at 1.89 to 1.90 Å", "Bader_charge_e": -2.4}]}, {"line": "N 1s", "atom": "N18", "which": "of the N at and around the defect, the one with the largest negative initial-state shift, which is on or near a site of its own, 3.1 Å from the nearest part of the defect", "neighbours_in_r²SCAN": "4 Al at 1.87 to 1.88 Å", "Bader_charge_in_r²SCAN_e": -2.39, "against": "the line of N in the perfect crystal", "shift_eV": {"r²SCAN": -0.13, "HSE06": -0.14, "PBEsol": -0.13}, "agreement_between_methods": "The three methods agree on the sign. They span 0.01 eV, or 8% of their mean size.", "parts_in_r²SCAN_eV": {"initial_state": -0.21, "screening": 0.08}, "alignment_and_images_included_in_r²SCAN_eV": -0.06, "reference_sites_in_r²SCAN": [{"neighbours": "4 Al at 1.89 to 1.90 Å", "Bader_charge_e": -2.4}]}], "structure_in_r²SCAN": {"shape": "One B lies on a 4-fold site of Al, with 4 N at 1.66 to 1.68 Å.", "largest_force_eV_per_Å": 0.01, "triplet_above_the_closed_shell_at_this_structure_and_k_point_eV": 5.64, "nearest_and_most_shifted_atoms": {"columns": "atom, x, y and z (Å from the defect's middle), Bader charge (e), and initial-state shift (eV; Al 2p and N 1s) from its own site in the perfect crystal, or for one of the defect's own atoms from its reference", "rows": ["B1 0.000 0.000 0.000 +2.13 –", "N2 0.000 -0.001 1.662 -2.33 +0.28", "N3 0.000 1.587 -0.555 -2.32 +0.37", "N4 1.378 -0.794 -0.553 -2.32 +0.37", "N5 -1.377 -0.795 -0.554 -2.32 +0.37", "Al6 0.001 1.771 2.396 +2.40 +0.04", "Al7 1.535 -0.886 2.396 +2.40 +0.04", "Al8 -1.535 -0.886 2.396 +2.40 +0.04", "Al9 1.512 -0.872 -2.484 +2.39 +0.03", "Al10 0.000 1.744 -2.486 +2.39 +0.03", "Al11 -1.512 -0.873 -2.485 +2.39 +0.03", "Al12 -1.539 2.631 -0.031 +2.39 +0.07", "Al13 1.539 2.632 -0.031 +2.39 +0.07", "Al14 1.512 -2.649 -0.028 +2.39 +0.07", "Al15 -1.511 -2.650 -0.029 +2.39 +0.07", "Al16 3.055 0.016 -0.030 +2.39 +0.09", "Al17 -3.055 0.014 -0.031 +2.39 +0.09", "N18 0.000 -0.002 -3.148 -2.39 -0.21", "Al19 0.000 0.000 -5.029 +2.40 -0.11"]}, "primitive_cell_Å": ["3.1071 0.0000 0.0000", "-1.5536 2.6908 0.0000", "0.0000 0.0000 4.9789"], "supercell_matrix": [[-4, 0, 0], [1, -2, 2], [2, 5, 0]], "nearest_image_Å": 12.4}, "run_times": ["r²SCAN relaxation in VASP, with core levels and a triplet's single point (160 atoms): 589 s on 16 vCPUs (AMD EPYC).", "r²SCAN relaxation of the perfect cell in VASP, with core levels (160 atoms): 205 s on 16 vCPUs (AMD EPYC).", "r²SCAN single point in VASP, and its Bader charges in critic2, 2 runs (160 atoms): 245 to 316 s each on 16 vCPUs (AMD EPYC, Intel Xeon).", "r²SCAN single points without a core hole and with each, in VASP, from a semilocal warm-up, 2 runs (160 atoms): 313 to 540 s each on 16 vCPUs (AMD EPYC, Intel Xeon).", "HSE06 single point without a core hole, in VASP, from a semilocal warm-up, 2 runs (160 atoms): 448 to 627 s each on 16 vCPUs (Intel Xeon).", "HSE06 single point with a core hole, in VASP, from a semilocal warm-up, 3 runs (160 atoms): 400 to 676 s each on 16 vCPUs (AMD EPYC, Intel Xeon).", "PBEsol single points without a core hole and with each, in VASP, from a semilocal warm-up, 2 runs (160 atoms): 100 to 294 s each on 16 vCPUs (AMD EPYC, Intel Xeon).", "PBEsol single point without a core hole, in VASP, from a semilocal warm-up (160 atoms): 59 s on 16 vCPUs (Intel Xeon)."]}